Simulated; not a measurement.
{"material": "amorphous SiO₂/largely crystalline HfO₂ with an oxide layer of 50% Li and 50% Sn, at 3.6×10¹⁴ cations/cm²", "family": "thinner and thicker dipole layers between amorphous silica and largely crystalline hafnia", "design": {"dopant": "Sn", "codopant": "Li", "share": 50, "cations": 4}, "added_cations_1e14_per_cm2": {"Li": 1.81, "Sn": 1.81}, "method": "Learned potentials made this structure. NEP89 quenched the two films, and PET-MAD relaxed them, and then, with every mass set to 25 u, melted the middle of the stack at 5000 K, held it at 3200 K for 4.5 ps, cooled it to 1400 K in 9 ps and then to 100 K, and relaxed it. r²SCAN at 500 eV (PAW, Γ point, dipole correction) then relaxed it for up to 12 steps, towards 0.12 eV/Å. Atoms tagged 0 stayed where the potentials put them, and those tagged 2 moved as one body. The undoped stacks' and crystalline oxides' values were calculated beforehand in the DFT code, with the same PAW files. A threshold shift is the vacuum step of a blank, which is the same stack with a layer of HfO₂, less this stack's. The blank's layer has as many cations as this one. What HSE06 adds to the blank is taken from a blank with eight. No cell was tested for whether bonds still join the silica to the hafnia.", "check_against_measurements": "At this dose the method failed its check. With La, Al and Y, mean shifts from the blank were 0.165 V off, where predicting no shift gives 0.166, though the three came out in the measured order. From the stack with no layer, which wasn't the check's zero, they were 0.05 V off. The measured values were interpolated or scaled from other doses, and the other elements and quantities are unchecked at this one. No measured shift was compared for Li. No measured shift was compared for Sn.", "limits": "There is no silicon channel, gate metal or fixed charge, and the layer was put at the interface by hand. The potentials have no explicit long-range electrostatics. PET-MAD's energies favour large dipoles more than r²SCAN's do, so it probably exaggerates differences between layers. The slab's free faces can set its gap. The melt's height is fixed by an assumed volume for each oxide, which the added thickness mostly repeats.", "note": "This is one small glass. Its step scatters from glass to glass by 0.6 to 1.2 V, depending on the layer, so only the mean of many is a prediction. A state's shares are as the DFT code divides it among the atoms, and another division would give other shares.", "zero_of_the_shifts": "The blank only adds HfO₂ to HfO₂, which should shift nothing, yet its vacuum step lies 0.21 ± 0.05 V from that of the stack with no layer, for an unknown cause. So the zero of these shifts is unsure by about that much, and those from the blank were mostly more negative than the measured ones.", "threshold_shift_of_all_cells_V": {"mean": -0.306, "standard_error": 0.077, "cells": 124, "mean_from_the_stack_with_no_layer": -0.094}, "r2SCAN": {"vacuum_step_hafnia_less_silica_eV": -1.713, "slab_gap_eV": 1.723, "highest_filled_state_shares": {"O": 0.94, "Si": 0.04, "Hf": 0.0, "Li": 0.02, "Sn": 0.0}, "lowest_empty_state_shares": {"O": 0.56, "Si": 0.01, "Hf": 0.17, "Li": 0.0, "Sn": 0.27}, "threshold_shift_V": 0.465, "largest_force_left_eV_per_angstrom": 0.108, "dopants": {"Li": {"effective_coordination_number": 2.72, "oxygen_bond_angstrom": 1.924, "share_of_its_oxygens_on_Si": 0.67, "share_of_its_oxygens_on_Hf": 0.67}, "Sn": {"effective_coordination_number": 5.08, "oxygen_bond_angstrom": 2.044, "share_of_its_oxygens_on_Si": 0.3, "share_of_its_oxygens_on_Hf": 0.7}}, "Si_O_Si_bridges": 43, "oxygens_on_one_Si": 11, "O_O_bonds": 0}, "structure_from_the_learned_potentials": {"cell_angstrom": [10.5, 10.5, 27.0], "elements": "O O O O O O O O O O Si O O Si O Si O Si Si Si O O Si O Si Si O O O O O O O O O Si Si Si Si O O O O Si Si Si Si O O O O O O Si O Si Si Si O Si Si O O O Si O O O O O O O Hf O O Hf O O O Hf Hf O Hf O Hf Hf Hf Hf O Hf O O Hf O O O Hf Hf Hf O O O O O O O O O O O O Hf Hf O Hf Hf O O O Hf O O Hf O O O O O Hf O O O O O O Hf O O Hf O O O O Hf Li O O O Sn Li O Sn O", "tags": "000000101001100110010111001110000001011111110011010100101011101010111111111211222211112211212122112222211112221211221211111121212122122122112222111111111", "positions_angstrom": [[5.554, 1.892, 6.038], [6.562, 4.452, 5.53], [10.26, 9.547, 7.475], [0.335, 1.472, 8.594], [4.855, 10.169, 7.402], [3.696, 0.195, 5.062], [9.942, 1.455, 11.676], [0.95, 10.071, 5.148], [10.062, 7.998, 16.4], [6.982, 8.707, 7.503], [5.445, 3.518, 6.332], [3.891, 6.648, 13.853], [3.805, 0.711, 11.697], [2.313, 3.588, 5.966], [0.058, 5.784, 7.741], [3.56, 6.939, 9.373], [4.595, 5.449, 11.991], [0.138, 5.9, 6.126], [1.889, 1.726, 8.198], [4.584, 7.115, 12.296], [4.656, 7.613, 8.307], [1.98, 7.141, 8.986], [2.651, 5.713, 14.383], [8.042, 3.799, 9.339], [2.177, 0.62, 5.522], [10.296, 10.442, 8.804], [8.451, 2.48, 13.491], [1.964, 2.471, 11.382], [7.495, 0.968, 11.267], [8.821, 9.131, 5.445], [3.919, 3.954, 5.874], [5.776, 3.847, 7.922], [0.394, 7.495, 5.776], [2.238, 0.575, 7.13], [6.264, 9.827, 5.262], [4.248, 10.365, 12.977], [7.304, 8.705, 5.89], [3.391, 1.978, 10.801], [0.556, 6.346, 9.2], [1.491, 6.01, 13.217], [8.668, 0.281, 9.078], [6.113, 5.382, 9.976], [3.953, 7.564, 10.815], [4.734, 4.75, 10.549], [7.601, 5.665, 5.972], [6.919, 4.729, 8.726], [7.587, 10.229, 10.193], [6.159, 7.488, 12.633], [7.612, 5.646, 7.594], [3.635, 5.317, 9.477], [9.173, 5.46, 5.525], [3.966, 8.729, 12.906], [2.057, 3.175, 7.513], [10.387, 9.056, 5.933], [0.319, 9.68, 10.123], [5.102, 0.3, 5.918], [8.525, 1.162, 12.569], [5.566, 8.991, 8.268], [0.711, 5.361, 10.586], [9.892, 8.496, 10.848], [0.755, 2.115, 12.36], [7.103, 7.134, 5.435], [6.484, 2.456, 16.469], [1.957, 2.213, 5.099], [0.411, 5.266, 12.171], [1.336, 4.87, 5.616], [6.132, 9.699, 9.662], [10.418, 8.038, 12.268], [4.496, 3.15, 10.754], [9.896, 7.337, 9.71], [3.004, 1.492, 9.323], [3.383, 0.014, 14.358], [1.413, 0.196, 15.27], [8.886, 4.308, 17.442], [6.345, 6.168, 16.748], [1.218, 7.332, 20.406], [5.792, 0.056, 13.276], [5.574, 8.525, 15.413], [8.218, 5.966, 21.882], [9.968, 4.667, 21.511], [4.72, 2.083, 20.409], [4.72, 5.964, 21.878], [10.099, 6.092, 17.447], [8.288, 1.766, 18.329], [10.244, 7.456, 14.245], [2.332, 3.421, 16.63], [6.466, 9.916, 21.508], [6.471, 4.67, 21.509], [0.398, 3.695, 12.781], [7.034, 4.363, 16.618], [6.467, 8.443, 20.116], [1.221, 4.877, 17.53], [1.217, 2.081, 20.41], [1.329, 8.826, 14.496], [1.217, 8.772, 21.931], [8.216, 0.714, 21.885], [2.912, 6.207, 17.826], [6.282, 8.014, 17.35], [9.966, 9.918, 21.509], [2.969, 3.193, 20.124], [9.968, 3.193, 20.123], [8.215, 8.773, 21.928], [4.722, 3.523, 21.935], [8.323, 7.702, 14.371], [2.708, 1.445, 16.369], [7.648, 4.682, 14.823], [3.79, 4.498, 17.345], [4.715, 0.714, 21.881], [9.968, 8.443, 20.119], [2.968, 8.444, 20.119], [8.366, 7.435, 18.251], [8.218, 7.331, 20.404], [3.379, 0.286, 17.898], [10.226, 5.689, 15.395], [4.717, 7.332, 20.404], [2.969, 4.667, 21.511], [1.243, 2.288, 18.282], [1.219, 5.962, 21.879], [0.135, 2.907, 15.699], [6.47, 0.982, 17.755], [8.459, 10.312, 13.454], [10.417, 0.302, 16.792], [9.523, 9.223, 17.785], [2.652, 4.178, 14.774], [8.219, 3.524, 21.935], [2.644, 9.383, 16.65], [9.965, 5.914, 19.923], [4.672, 1.809, 18.333], [8.218, 2.081, 20.41], [2.538, 6.662, 15.762], [1.218, 3.521, 21.938], [2.961, 0.665, 19.924], [7.676, 9.746, 17.289], [2.968, 5.916, 19.924], [9.964, 0.665, 19.925], [3.468, 8.475, 14.98], [4.718, 8.772, 21.932], [6.465, 0.666, 19.924], [6.917, 8.968, 13.791], [4.553, 7.362, 18.253], [1.215, 0.713, 21.883], [6.47, 5.915, 19.921], [6.471, 3.194, 20.121], [2.967, 9.919, 21.509], [7.51, 6.113, 13.366], [9.487, 5.641, 12.88], [1.074, 1.283, 13.672], [8.336, 8.991, 10.944], [9.939, 2.361, 17.488], [8.837, 2.311, 9.693], [1.138, 7.274, 18.328], [9.449, 3.998, 14.371], [5.137, 9.896, 17.666]]}, "structure_after_r2SCAN": {"cell_angstrom": [10.5, 10.5, 27.0], "elements": "O O O O O O O O O O Si O O Si O Si O Si Si Si O O Si O Si Si O O O O O O O O O Si Si Si Si O O O O Si Si Si Si O O O O O O Si O Si Si Si O Si Si O O O Si O O O O O O O Hf O O Hf O O O Hf Hf O Hf O Hf Hf Hf Hf O Hf O O Hf O O O Hf Hf Hf O O O O O O O O O O O O Hf Hf O Hf Hf O O O Hf O O Hf O O O O O Hf O O O O O O Hf O O Hf O O O O Hf Li O O O Sn Li O Sn O", "tags": "000000101001100110010111001110000001011111110011010100101011101010111111111211222211112211212122112222211112221211221211111121212122122122112222111111111", "positions_angstrom": [[5.554, 1.892, 6.038], [6.562, 4.452, 5.53], [10.26, 9.547, 7.475], [0.335, 1.472, 8.594], [4.855, 10.169, 7.402], [3.696, 0.195, 5.062], [9.778, 1.637, 11.571], [0.95, 10.071, 5.148], [9.736, 8.252, 16.243], [6.982, 8.707, 7.503], [5.445, 3.518, 6.332], [3.679, 6.875, 13.742], [3.642, 0.976, 11.76], [2.313, 3.588, 5.966], [0.058, 5.784, 7.741], [3.466, 7.062, 9.328], [4.557, 5.685, 11.942], [0.138, 5.9, 6.126], [1.889, 1.726, 8.198], [4.423, 7.353, 12.224], [4.656, 7.613, 8.307], [1.906, 7.276, 8.894], [2.462, 5.911, 14.278], [8.028, 3.825, 9.381], [2.177, 0.62, 5.522], [10.296, 10.442, 8.804], [8.226, 2.676, 13.342], [1.781, 2.663, 11.225], [7.356, 1.026, 11.189], [8.821, 9.131, 5.445], [3.919, 3.954, 5.874], [5.776, 3.847, 7.922], [0.394, 7.495, 5.776], [2.238, 0.575, 7.13], [6.264, 9.827, 5.262], [4.094, 10.617, 13.005], [7.304, 8.705, 5.89], [3.263, 2.173, 10.777], [0.502, 6.458, 9.142], [1.298, 6.168, 13.144], [8.662, 0.297, 9.06], [6.078, 5.438, 9.93], [3.752, 7.757, 10.766], [4.679, 4.911, 10.535], [7.601, 5.665, 5.972], [6.919, 4.729, 8.726], [7.545, 10.279, 10.152], [5.984, 7.78, 12.525], [7.612, 5.646, 7.594], [3.557, 5.453, 9.481], [9.173, 5.46, 5.525], [3.805, 8.987, 12.854], [2.057, 3.175, 7.513], [10.387, 9.056, 5.933], [0.311, 9.73, 10.143], [5.102, 0.3, 5.918], [8.365, 1.332, 12.472], [5.566, 8.991, 8.268], [0.643, 5.504, 10.518], [9.829, 8.558, 10.78], [0.59, 2.322, 12.236], [7.103, 7.134, 5.435], [6.121, 2.721, 16.268], [1.957, 2.213, 5.099], [0.242, 5.452, 12.073], [1.336, 4.87, 5.616], [6.103, 9.708, 9.65], [10.373, 8.049, 12.163], [4.372, 3.334, 10.784], [9.812, 7.446, 9.598], [3.007, 1.539, 9.325], [3.183, 0.228, 14.358], [1.144, 0.408, 15.156], [8.526, 4.572, 17.252], [6.028, 6.414, 16.61], [0.839, 7.65, 20.245], [5.628, 0.333, 13.339], [5.34, 8.738, 15.312], [7.839, 6.284, 21.721], [9.589, 4.984, 21.35], [4.342, 2.4, 20.248], [4.342, 6.281, 21.717], [9.748, 6.348, 17.3], [7.916, 2.066, 18.162], [10.048, 7.643, 14.146], [2.008, 3.674, 16.552], [6.087, 10.233, 21.347], [6.092, 4.988, 21.348], [0.225, 3.882, 12.68], [6.7, 4.618, 16.358], [6.088, 8.761, 19.955], [0.882, 5.167, 17.389], [0.838, 2.399, 20.249], [1.099, 9.051, 14.373], [0.838, 9.09, 21.77], [7.837, 1.031, 21.725], [2.553, 6.491, 17.687], [5.968, 8.258, 17.237], [9.587, 10.235, 21.348], [2.59, 3.51, 19.964], [9.589, 3.511, 19.962], [7.836, 9.09, 21.767], [4.343, 3.841, 21.774], [8.127, 7.878, 14.174], [2.348, 1.683, 16.289], [7.36, 4.922, 14.587], [3.437, 4.775, 17.28], [4.336, 1.031, 21.72], [9.589, 8.76, 19.958], [2.589, 8.762, 19.958], [8.01, 7.727, 18.096], [7.839, 7.649, 20.243], [3.06, 0.516, 17.774], [9.939, 5.902, 15.266], [4.338, 7.649, 20.243], [2.59, 4.984, 21.35], [0.838, 2.602, 18.137], [0.84, 6.28, 21.718], [-0.184, 3.158, 15.534], [6.118, 1.262, 17.561], [8.333, 10.518, 13.416], [10.088, 0.566, 16.644], [9.185, 9.486, 17.613], [2.475, 4.388, 14.704], [7.84, 3.842, 21.775], [2.337, 9.602, 16.547], [9.586, 6.232, 19.762], [4.316, 2.079, 18.169], [7.839, 2.398, 20.25], [2.265, 6.89, 15.619], [0.838, 3.838, 21.778], [2.582, 0.983, 19.764], [7.355, 10.029, 17.09], [2.589, 6.234, 19.764], [9.585, 0.982, 19.765], [3.227, 8.693, 14.881], [4.339, 9.089, 21.771], [6.086, 0.983, 19.764], [6.736, 9.203, 13.737], [4.199, 7.646, 18.092], [0.836, 1.03, 21.722], [6.091, 6.233, 19.76], [6.092, 3.512, 19.961], [2.588, 10.236, 21.348], [7.301, 6.358, 13.095], [9.283, 5.797, 12.725], [0.915, 1.501, 13.553], [8.292, 9.069, 10.944], [9.57, 2.606, 17.284], [8.873, 2.342, 9.625], [0.762, 7.574, 18.175], [9.173, 4.225, 14.182], [4.823, 10.157, 17.521]]}, "run_times": ["melt and quench of 2 cells with the learned potential PET-MAD, 64 runs (153 atoms): 2,410 to 6,810 s each on 4 vCPUs (AMD EPYC, Intel Xeon).", "r²SCAN relaxation, 128 runs (153 atoms): 100 to 807 s each on 16 vCPUs (AMD EPYC, Intel Xeon).", "HSE06 single point, 4 runs (153 atoms): 536 to 932 s each on 16 vCPUs (AMD EPYC, Intel Xeon)."]}